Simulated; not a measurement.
{"formula": "Ca6AgAu3", "space_group": "P2_1/m", "property": "relaxed structure and formation energy", "method": {"name": "r²SCAN", "program": "dft", "known_error": "On alloys and other crystals with few anions or none in our tests, it missed measured formation enthalpies by 0.05 eV per atom and volumes by 1.5% on average. Its competing phases and elements may have used any of our builds. Put on one zero, their energies agreed within 0.13 meV per atom in nine of ten, but about one magnetic run in fifty ended in another state."}, "notes": ["The values with spin–orbit coupling rest on a further run, with no atom moved. All the others leave it out.", "The hull is built from a list of measured and predicted phases of these elements, in the same method. Most of those were relaxed by a learned potential and then loosely by DFT, which in a few left the potential's cell as it was.", "In our tests the cohesive energies of 22 transition metals missed by 0.4 eV per atom on average, and a compound carries its elements' errors in proportion.", "The states at the Fermi level are averaged over about 0.1 eV.", "A label such as Ca1 counts that element's sites, in the structure's order.", "The formation energy is relative to fcc Ca, fcc Ag and fcc Au.", "Our list of phases has no other structure of this formula, so none was compared."], "structure": {"cell": {"a": 11.025, "b": 4.327, "c": 13.031, "beta": 110.12}, "sites": [["Ca", "2e", 0.0241, 0.25, 0.3877], ["Ca", "2e", 0.0762, 0.25, 0.909], ["Ca", "2e", 0.3925, 0.25, 0.568], ["Ca", "2e", 0.6566, 0.25, 0.9027], ["Ca", "2e", 0.6627, 0.25, 0.204], ["Ca", "2e", 0.7553, 0.25, 0.6786], ["Ag", "2e", 0.4223, 0.25, 0.2908], ["Au", "2e", 0.1368, 0.25, 0.1597], ["Au", "2e", 0.3988, 0.25, 0.9633], ["Au", "2e", 0.8041, 0.25, 0.4659]], "relaxed_in": "r²SCAN", "before_relaxation": {"source": "a calculated one from the Alexandria database", "space_group": "P2_1/m", "cell": {"a": 11.05, "b": 4.417, "c": 12.912, "beta": 109.65}, "sites": [["Ca", "2e", 0.0258, 0.25, 0.3861], ["Ca", "2e", 0.078, 0.25, 0.9086], ["Ca", "2e", 0.3921, 0.25, 0.5667], ["Ca", "2e", 0.656, 0.25, 0.9015], ["Ca", "2e", 0.6618, 0.25, 0.2041], ["Ca", "2e", 0.7555, 0.25, 0.6775], ["Ag", "2e", 0.4233, 0.25, 0.2949], ["Au", "2e", 0.1323, 0.25, 0.1614], ["Au", "2e", 0.3972, 0.25, 0.9629], ["Au", "2e", 0.8039, 0.25, 0.4638]]}}, "values": {"formation_energy_eV_per_atom": -0.558, "energy_above_hull_meV_per_atom": 74, "cohesive_energy_eV_per_atom": 3.12, "band_gap_eV": 0.0, "states_at_fermi_level_per_eV_per_atom": 0.66, "unenhanced_sommerfeld_coefficient_mJ_per_K2_per_mol_of_atoms": 1.55, "density_g_per_cm3": 5.34, "volume_Å3_per_atom": 29.19, "magnetic_order": "none", "formation_energy_with_spin_orbit_eV_per_atom": -0.567, "band_gap_with_spin_orbit_eV": 0.0, "states_at_fermi_level_with_spin_orbit_per_eV_per_atom": 0.61, "dimensions_of_bonding": 3, "is_polar": false, "nearest_neighbours_Å": {"Ca–Au": 2.94, "Ag–Au": 3.02}, "neighbours": {"Ca1": "4 Au (1 at 2.94, 2 at 3.07 and 1 at 3.59 Å) and 2 Ca at 3.58 Å", "Ca2": "4 Au (2 at 3.09, 1 at 3.10 and 1 at 3.38 Å) and 3 Ca (1 at 3.77 and 2 at 3.80 Å)", "Ca3": "2 Au at 2.99 Å, 3 Ag (2 at 3.11 and 1 at 3.74 Å) and 3 Ca (2 at 3.75 and 1 at 3.76 Å)", "Ca4": "5 Au (2 at 2.97, 1 at 3.20 and 2 at 3.44 Å), 2 Ag at 3.21 Å and 6 Ca at 3.45 to 3.95 Å", "Ca5": "4 Au (2 at 2.98, 1 at 3.23 and 1 at 3.47 Å) and 1 Ag at 3.22 Å", "Ca6": "3 Au (2 at 2.97 and 1 at 3.00 Å), 2 Ag at 3.04 Å and 7 Ca at 3.45 to 3.77 Å", "Ag": "1 Au at 3.02 Å and 8 Ca (7 at 3.04 to 3.22 and 1 at 3.74 Å)", "Au1": "8 Ca at 2.97 to 3.59 Å and 1 Ag at 3.02 Å", "Au2": "7 Ca at 2.97 to 3.47 Å and 2 Au at 3.02 Å", "Au3": "7 Ca at 2.94 to 3.23 Å"}, "lowest_mixture_of_other_formulas": [{"formula": "Ca3Au2", "space_group": "R-3", "share_of_atoms": 0.5, "formation_energy_eV_per_atom": -0.747, "structure_is_by_analogy": true}, {"formula": "Ca5AgAu2", "space_group": "I4/mcm", "share_of_atoms": 0.4, "formation_energy_eV_per_atom": -0.569, "structure_is_from": "Alexandria"}, {"formula": "CaAg", "space_group": "Cmcm", "share_of_atoms": 0.1, "formation_energy_eV_per_atom": -0.306, "structure_is_from": "the Materials Project"}], "energy_above_that_mixture_meV_per_atom": 74}, "notes_on_the_results": {"notes": ["DFT reaches this structure both by itself and after a learned potential has taken the relaxation's first steps. No distortion of lower symmetry was looked for, except any that an order of spins or orbitals brings, so the crystal may be unstable against one.", "No lower state came from starting with parallel or opposed spins."]}, "run_times": {"relaxation_and_ground_state": ["The learned potential PET-MAD, first guess at the structure, which DFT may not use (20 atoms): 11 s on 4 vCPUs (AMD EPYC).", "r²SCAN single point, 2 runs (20 atoms, 18 k-points, spin-polarised): 79 s to 2.0 min each on 4 vCPUs (Intel Xeon).", "r²SCAN single point, 13 runs (20 atoms): from 5 s (60 k-points, light settings) to 63 s (60 k-points, spin-polarised, light settings) on 16 vCPUs, summing to 7.7 min.", "r²SCAN relaxation, 2 runs (20 atoms): 16 s (30 k-points, 4 steps) and 27 s (70 k-points, 5 steps) on 16 vCPUs (Intel Xeon).", "r²SCAN single point with band energies (20 atoms, 72 k-points, bands at 141 k-points): 70 s on 16 vCPUs (Intel Xeon).", "r²SCAN single point with density of states (20 atoms, 48 k-points, 384-point k-mesh for the density of states): 12 s on 16 vCPUs (AMD EPYC).", "r²SCAN+SOC single point with density of states (20 atoms, 48 k-points, 384-point k-mesh for the density of states): 3.5 min on 16 vCPUs (Intel Xeon).", "Together these used 3.8 vCPU-hours."]}}